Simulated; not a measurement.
{"series": "Ru on Ge's site in different crystals, at a charge of 0, as a scatterer of heat", "what_changes": "the host, in order of its own conductivity", "about": "These values are gathered from the members' own records, and the series may have further members that aren't given here. A pair of members is compared in the methods that have both. The methods disagree on it if two put it in opposite orders, each by more than any stated margin, and it's otherwise too close to tell if one is within that margin. Signs are counted likewise. A percentage is null where the mean size is within the margin. Agreement between methods doesn't show that they're right.", "quantities": [{"quantity": "the thermal resistivity that 1e20 defects per cm³ add at 300 K, in m K/kW", "methods_and_checks": ["Each value is from VASP's force constants in that method, our T-matrix for one defect, and phono3py's Boltzmann equation, with our own sum over the three lowest branches. HSE06 and PBEsol take part of their force constants from r²SCAN, so the three aren't independent. Scattering by free carriers is left out, and for dopants that give them the measured added resistivity is typically four times r²SCAN's. For other impurities r²SCAN's is typically off by a factor of 1.6, either way. Both missed our pass mark of 1.5. Defects nearly always lower the conductivity, so the tally of signs says little here."], "members": [{"member": "Ge", "r²SCAN": 4.19, "HSE06": 4.1, "PBEsol": 5.43}, {"member": "ordered SiGe", "r²SCAN": 3.89, "HSE06": 4.03, "PBEsol": 4.75}], "agreement": {"all methods": {"on_each_member's_sign": {"agree": 2, "disagree": 0}, "on_each_pair's_order": {"agree": 1, "disagree": 0}}, "HSE06 against r²SCAN": {"on_each_member's_sign": {"agree": 2, "disagree": 0}, "on_each_pair's_order": {"agree": 1, "disagree": 0}, "mean_difference": 0.025, "mean_absolute_difference_as_percent_of_the_mean_size": 2.8, "mean_absolute_difference_in_changes_between_members_as_percent_of_their_mean_size": 76.7}, "PBEsol against r²SCAN": {"on_each_member's_sign": {"agree": 2, "disagree": 0}, "on_each_pair's_order": {"agree": 1, "disagree": 0}, "mean_difference": 1.05, "mean_absolute_difference_as_percent_of_the_mean_size": 26.0, "mean_absolute_difference_in_changes_between_members_as_percent_of_their_mean_size": 126.7}}}, {"quantity": "the fall in the conductivity, as a mean over directions, at 300 K with 1e20 defects per cm³, in per cent", "methods_and_checks": ["Each value is from VASP's force constants in that method, our T-matrix for one defect, and phono3py's Boltzmann equation, with our own sum over the three lowest branches. HSE06 and PBEsol take part of their force constants from r²SCAN, so the three aren't independent. Scattering by free carriers is left out, and for dopants that give them the measured added resistivity is typically four times r²SCAN's. For other impurities r²SCAN's is typically off by a factor of 1.6, either way. Both missed our pass mark of 1.5. Defects nearly always lower the conductivity, so the tally of signs says little here."], "members": [{"member": "Ge", "r²SCAN": 19.5, "HSE06": 20.7, "PBEsol": 20.8}, {"member": "ordered SiGe", "r²SCAN": 33.2, "HSE06": 34.9, "PBEsol": 33.7}], "agreement": {"margin": 1.0, "all methods": {"on_each_member's_sign": {"agree": 2, "disagree": 0}, "on_each_pair's_order": {"agree": 1, "disagree": 0}}, "HSE06 against r²SCAN": {"on_each_member's_sign": {"agree": 2, "disagree": 0}, "on_each_pair's_order": {"agree": 1, "disagree": 0}, "mean_difference": 1.45, "mean_absolute_difference_as_percent_of_the_mean_size": 5.5, "mean_absolute_difference_in_changes_between_members_as_percent_of_their_mean_size": 3.6}, "PBEsol against r²SCAN": {"on_each_member's_sign": {"agree": 2, "disagree": 0}, "on_each_pair's_order": {"agree": 1, "disagree": 0}, "mean_difference": 0.9, "mean_absolute_difference_as_percent_of_the_mean_size": 3.4, "mean_absolute_difference_in_changes_between_members_as_percent_of_their_mean_size": 5.8}}}, {"quantity": "the guest's mean stiffness against being moved alone, as a change in per cent from that of the atom that it replaces", "methods_and_checks": ["Each value is from VASP's force constants in that method, our T-matrix for one defect, and phono3py's Boltzmann equation, with our own sum over the three lowest branches. HSE06 and PBEsol take part of their force constants from r²SCAN, so the three aren't independent. Scattering by free carriers is left out, and for dopants that give them the measured added resistivity is typically four times r²SCAN's. For other impurities r²SCAN's is typically off by a factor of 1.6, either way. Both missed our pass mark of 1.5."], "members": [{"member": "Ge", "r²SCAN": 45.0, "HSE06": 38.0, "PBEsol": 53.0}, {"member": "ordered SiGe", "r²SCAN": 40.0, "HSE06": 33.0, "PBEsol": 47.0}], "agreement": {"margin": 2.0, "all methods": {"on_each_member's_sign": {"agree": 2, "disagree": 0}, "on_each_pair's_order": {"agree": 1, "disagree": 0}}, "HSE06 against r²SCAN": {"on_each_member's_sign": {"agree": 2, "disagree": 0}, "on_each_pair's_order": {"agree": 1, "disagree": 0}, "mean_difference": -7.0, "mean_absolute_difference_as_percent_of_the_mean_size": 16.5, "mean_absolute_difference_in_changes_between_members_as_percent_of_their_mean_size": 0.0}, "PBEsol against r²SCAN": {"on_each_member's_sign": {"agree": 2, "disagree": 0}, "on_each_pair's_order": {"agree": 1, "disagree": 0}, "mean_difference": 7.5, "mean_absolute_difference_as_percent_of_the_mean_size": 17.6, "mean_absolute_difference_in_changes_between_members_as_percent_of_their_mean_size": 20.0}}}]}